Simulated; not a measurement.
{"formula": "AgInSe2", "space_group": "I-42d", "property": "the gap and the moments in HISS, a hybrid with two range separations", "method": {"name": "a middle-range hybrid, starting from the crystal as relaxed in r²SCAN+rVV10", "program": "dft", "run_in": "HISS", "in_general": "HISS has exact exchange only at middle range (Lucero et al., 2012). Spin–orbit coupling and zero-point motion are left out. Allowing for those, in our tests it usually beat HSE06 in main-group semiconductors above 1.5 eV (tetrahedral ones mostly within 0.3), copper and silver halides, and wide-gap ionic crystals, though there it stays too narrow. Narrower gaps were too wide, and transition-metal oxides' by up to 3 eV. The DFT code gives the levels and the moments, and our own scripts find the band edges among them.", "caveats": ["The authors of HISS fitted its three parameters partly to the band gaps of a small set of solids, and this crystal may have been among them."]}, "notes": ["The DFT code calculated the crystal as relaxed in r²SCAN+rVV10, with no atom moved, in HISS, which has exact exchange only at middle range, on PBE: at most 36%, where two electrons are 0.8 Å apart, and none where they meet or are far apart."], "values": {"band_gap_by_HISS_in_eV": 1.31, "excess_of_the_least_direct_gap_over_the_band_gap_by_HISS_in_eV": 0}, "structure": {"cell": {"a": 6.124, "c": 11.774}, "sites": [["Ag", "4a", 0, 0, 0], ["In", "4b", 0, 0, 0.5], ["Se", "8d", 0.2556, 0.25, 0.125]], "relaxed_in": "r²SCAN+rVV10", "starting_structure": "a measured one from the Crystallography Open Database"}, "notes_on_the_results": {"notes": ["Band gap (HISS): 1.31 eV, direct, at Γ. r²SCAN+rVV10's own gap is 0.36 eV, and direct."]}, "run_times": {"this_calculation": ["HISS single point with band energies (8 atoms, 75 k-points, bands at 1 k-point): 1.8 min on 16 vCPUs (Intel Xeon)."]}}